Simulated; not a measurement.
{"formula": "EuGeRuO6", "space_group": "P312", "property": "Mössbauer parameters", "of": {"nucleus": "99Ru"}, "method": {"name": "r²SCAN", "program": "dft", "known_error": "In our tests its isomer shifts missed 11 measured ones by 0.06 mm/s on average, of a range of 1.9."}, "notes": ["The parameters are for atoms at rest. Velocities are for the γ ray of 89.4 keV. The coupling is eQVzz, for the excited level's tabulated quadrupole moment Q of +231 mb (Stone, IAEA, INDC(NDS)-0833, 2021).", "The hyperfine field rests on the calculated magnetic order, leaves out its orbital and dipolar parts, which can be as large, and isn't given as a value. In our tests on two oxides, with parallel spins, it was 0.9 and 2.9 times the measured one.", "The isomer shift is against Ru metal, from the density at the nucleus by a straight line that is fitted to the measured shifts of 11 sites. Four of those are complex ions, which we calculated in salts of our own choice. We haven't compared this nucleus's calculated couplings with measured ones.", "Spin–orbit coupling is left out, which can move the gradients at and beside Eu. In our tests it moved some heavy elements' by next to nothing, and Bi's in Bi₂Se₃ by over half.", "The gradients are those of the magnetic state, whose order, uneven filling of the orbitals or slight distortion can give a site a gradient or an asymmetry that the structure's symmetry forbids.", "The gradient at Ru depends on how its open d shell is filled, which spin–orbit coupling, left out here, can change. In our tests on four salts of Fe with nearly degenerate d orbitals, the splittings were mostly 1.6 to 3 times too large.", "A range runs over a site's atoms, which the magnetic state makes differ.", "The remaining notes are on the crystal's structure and ground state.", "r²SCAN puts Eu's filled 4f levels too high, which narrows the gap of a compound of divalent Eu or closes it, and its volume can be 5% too small. It also binds trivalent Eu too weakly, by about 0.6 eV for each Eu atom beyond its usual error, in our test against measurement.", "Beside the open 4f shell of trivalent Ce, Eu or Yb, the gap in r²SCAN usually opens at the 4f levels, and was 4 to 8 times too narrow in our tests on five oxides.", "r²SCAN can choose the wrong magnetic order, or give one to a crystal that really has none."], "caution": "The crystal's structure or ground state is in some doubt; see the notes after the results.", "values": {"sites": {"Ru": {"isomer_shift_mm_per_s": 0.1, "quadrupole_coupling_mm_per_s": {"from": 0.12, "to": 0.14}, "Vzz_1e21_V_per_m2": {"from": 1.58, "to": 1.8}, "asymmetry": {"from": 0.3, "to": 0.46}, "contact_hyperfine_field_T": null}}}, "structure": {"cell": {"a": 5.053, "c": 5.011}, "sites": [["Eu", "1a", 0, 0, 0], ["Ge", "1d", "1/3", "2/3", 0.5], ["Ru", "1f", "2/3", "1/3", 0.5], ["O", "6l", 0.0072, 0.3724, 0.7105]], "relaxed_in": "r²SCAN", "starting_structure": "a calculated one, made by putting other elements into a structure from the Materials Project or the Crystallography Open Database and relaxing it with the learned potential PET-OMat"}, "ground_state": {"method": "r²SCAN", "program": "dft", "energy_above_hull_meV_per_atom": 0, "magnetic_order": "antiferromagnetic"}, "notes_on_the_results": {"notes": ["At Ru the calculation gives a contact hyperfine field of size 45.6 T.", "The remaining notes are on the crystal's structure and ground state.", "Its Eu has a moment of about 6 μB, which marks it as trivalent, or nearly so. The real trivalent ion has no moment in its ground state, since its orbital moment, which is left out here, cancels its spin. r²SCAN also puts its one empty majority-spin 4f level at or just above the Fermi level, which closes any real gap or makes it far too narrow.", "In its magnetic order, a distortion strains the crystal by up to 0.4% and shifts atoms by up to 0.02 Å, which is averaged out in the structure that is given.", "The ground state leaves out spin–orbit coupling, which is strong on Ru, and can change or remove the moments, and with them the order and any gap."]}, "run_times": {"this_property": ["r²SCAN single point with electric field gradients, with its SCF unconverged (36 atoms, 128 k-points, spin-polarised): 38 min on 16 vCPUs (Intel Xeon).", "r²SCAN single point with electric field gradients (36 atoms, 128 k-points, spin-polarised): 15 min on 32 vCPUs (Intel Xeon).", "r²SCAN single point, with its SCF unconverged (36 atoms, 128 k-points, spin-polarised): 37 min on 16 vCPUs (Intel Xeon).", "r²SCAN single point (36 atoms, 128 k-points, spin-polarised): 29 min on 32 vCPUs (AMD EPYC).", "Together these used 43 vCPU-hours."]}}